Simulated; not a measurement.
{"formula": "Mg14CuSn", "space_group": "P-6m2", "property": "Bader charges", "method": {"name": "r²SCAN, with Bader's analysis of the density", "program": "our DFT code", "known_error": "In our tests on over 100 crystals, our DFT code's and VASP's mean charges of an element differed by 0.01 e in the median, and by about 0.3 e at most, in perchlorates, where our DFT code's match a calculation with all the electrons."}, "notes": ["A Bader charge is not an oxidation state: in a salt it's usually smaller, and in an alloy it also counts how the atoms share the space.", "Our own script averages the atoms' charges, and gives any maximum of the density on a bond between two like atoms of a non-metal or metalloid to those atoms.", "Electrons between the atoms, as in an electride, count as an atom's unless the density has a maximum there.", "The values leave out spin–orbit coupling."], "caution": "Some of these results are doubtful; see the notes after them.", "values": {"mean_charges_e": {"Mg": null, "Cu": -2.92, "Sn": -3.0}, "mean_basin_volumes_Å3": {"Mg": 12.3, "Cu": 44.2, "Sn": 52.8}, "electrons_outside_the_atoms_per_formula_unit": null}, "structure": {"cell": {"a": 6.266, "c": 10.124}, "sites": [["Mg", "2g", 0, 0, 0.2511], ["Mg", "3j", 0.8353, 0.1647, 0], ["Mg", "3k", 0.8329, 0.1671, 0.5], ["Mg", "6n", 0.4975, 0.5025, 0.2395], ["Cu", "1c", "1/3", "2/3", 0], ["Sn", "1d", "1/3", "2/3", 0.5]], "relaxed_in": "r²SCAN", "starting_structure": "a calculated one from the Alexandria database"}, "ground_state": {"method": "r²SCAN", "program": "our DFT code", "energy_above_hull_meV_per_atom": 69, "magnetic_order": "none"}, "notes_on_the_results": {"notes": ["The density has maxima away from the nuclei, whose 7.77 electrons per formula unit belong to no atom.", "Some are so faint that a small change of the density could remove them. Mg has +0.98 e with them and about +0.56 without, so its charge is not settled.", "The basins leave out 22% of the cell, where the density is under 0.001 electrons per bohr³ or belongs to no atom.", "The remaining notes are on the crystal's structure and ground state.", "Learned potentials relaxed some other structures of this formula and put them higher, and DFT didn't calculate them, so one may still be lower."]}, "run_times": {"this_property": ["Our DFT code, r²SCAN single point with Bader charges (16 atoms, 847 k-points): 38 s on 16 vCPUs (AMD EPYC)."]}}